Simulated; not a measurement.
{"formula": "KOH", "space_group": "P2_1/c", "property": "orbital make-up of the electronic states", "method": {"name": "r²SCAN, with Löwdin's projections of the states", "program": "our DFT code", "known_error": "In our tests on 61 crystals, our DFT code and VASP agreed within 0.05 eV on a centre and 1 point on a share nine times in ten, but another choice of orbitals often changes a share by 10 to 60% of itself, and typically moves a centre by 0.1 eV, or by 0.3 for an early metal's d and 0.7 for a metal's p."}, "notes": ["Our DFT code projects the states on free atoms' orbitals, made orthogonal by Löwdin's method, and our own script averages over energy, so counts and shares are approximate.", "A shell's centre is the mean energy of the middle 80% of its filled states, over all its element's atoms, and its marks are the means around their 10% and 90% points. Its count includes its share of the bonds, so a formally empty shell has one too.", "What a shell has below the lowest energy that is counted, as in the 2s bands of N, O and F, is left out, so its count can be short.", "Energies are from the valence-band top, and states are counted down to −12 eV, or −17 for K 3p. A shell may have gaps between its marks, so its centre is a mean and needn't be a level. Weight in a distant band can pull a mark far out, and the centre too.", "The shares of the highest filled and the lowest empty state are means over any states that are degenerate with them. Those within 0.3 eV can differ, since a flatter band nearby can outweigh that state.", "The remaining notes are on the crystal's structure and ground state.", "The gap in r²SCAN is typically 20 to 30% too narrow, by our tests."], "caution": "Some of these results are doubtful; see the notes after them.", "values": {"filled_shells": {"K 3p": {"electrons_per_atom": 6.0, "centre_eV": -11.94, "lower_mark_eV": -12.2, "upper_mark_eV": -11.8}, "O 2p": {"electrons_per_atom": 5.2, "centre_eV": -1.34, "lower_mark_eV": -4.3, "upper_mark_eV": -0.3}, "H 1s": {"electrons_per_atom": 0.3, "centre_eV": -4.23, "lower_mark_eV": -4.4, "upper_mark_eV": -4.1}}, "shares_within_0.3_eV_of_the_valence_band_top_percent": {"O 2p": 97, "the rest": 3}, "shares_within_0.3_eV_of_the_conduction_band_bottom_percent": {"H 1s": 3, "O 2p": 2, "the rest": 95}, "shares_of_the_highest_filled_state_percent": {"O 2p": 99, "the rest": 1}, "shares_of_the_lowest_empty_state_percent": {"H 1s": 2, "O 2p": 1, "the rest": 97}}, "structure": {"cell": {"a": 5.607, "b": 3.966, "c": 7.843, "beta": 110.81}, "sites": [["K", "4e", 0.2202, 0.2486, 0.4307], ["O", "4e", 0.2889, 0.7309, 0.1992], ["H", "4e", 0.4319, 0.6128, 0.733]], "relaxed_in": "r²SCAN", "starting_structure": "a measured one, of the deuterated compound, from the Crystallography Open Database"}, "ground_state": {"method": "r²SCAN", "program": "our DFT code", "energy_above_hull_meV_per_atom": 0, "magnetic_order": "none"}, "notes_on_the_results": {"notes": ["The highest energy at which K 3p holds most of the states is −11.70 eV, and the next band begins 7.15 eV above that.", "The rest of the states lies in shells that aren't named, such as most elements' outer s, or in no orbital, as between the atoms. At the conduction-band bottom it is so large that the named shells are a poor description. Most metals' empty p shells aren't projected on, so their neighbours' counts and shares take in part of that weight."]}, "run_times": {"this_property": ["Our DFT code, r²SCAN single point with density of states (12 atoms, 140 k-points, 1,232-point k-mesh for the density of states): 16 s on 16 vCPUs (AMD EPYC)."]}}